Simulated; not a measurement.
{"formula": "CrAuSn4", "space_group": "P4/mcc", "property": "orbital make-up of the electronic states", "method": {"name": "r²SCAN, with Löwdin's projections of the states", "program": "our DFT code", "known_error": "In our tests on 61 crystals, our DFT code and VASP agreed within 0.05 eV on a centre and 1 point on a share nine times in ten, but another choice of orbitals often changes a share by 10 to 60% of itself, and typically moves a centre by 0.1 eV, or by 0.3 for an early metal's d and 0.7 for a metal's p."}, "notes": ["Our DFT code projects the states on free atoms' orbitals, made orthogonal by Löwdin's method, and our own script averages over energy, so counts and shares are approximate.", "A shell's centre is the mean energy of the middle 80% of its filled states, over all its element's atoms, and its marks are the means around their 10% and 90% points. Its count includes its share of the bonds, so a formally empty shell has one too.", "Energies are from the Fermi level, and states are counted down to −12 eV, or −17 for Cr 3d, Sn 5s and Sn 5p. A shell may have gaps between its marks, so its centre is a mean and needn't be a level. Weight in a distant band can pull a mark far out, and the centre too.", "Densities of states are of both spins, and are converged to about 5%, except beside narrow peaks and in dips. Those at the Fermi level are averaged over about 0.1 eV, so beside a steep edge they take in its tail.", "The rest of the states lies in shells that aren't named, such as most elements' outer s, or in no orbital, as between the atoms. Most metals' empty p shells aren't projected on, so their neighbours' counts and shares take in part of that weight.", "These states are calculated without spin–orbit coupling, which would split Au 5d and Sn 5p.", "The remaining notes are on the crystal's structure and ground state.", "r²SCAN puts the magnetic metals Cr, Fe and Co too low in energy beside many of their compounds, so one that has been made can seem unstable, most of all where that element is among its competing phases. r²SCAN puts grey tin, the reference for Sn, about 0.1 eV per atom too far below white tin, the metal (against the real difference in Mehl et al., arXiv:2010.07168). So a metal's formation energy can be about 0.1 eV too high for each Sn atom, as our fit to measured intermetallics also finds, with a wide scatter. That changes its energy above the hull only where elemental Sn is a competing phase.", "r²SCAN can give a metal moments that are too large, or that the real one lacks, and can choose the wrong order."], "values": {"filled_shells": {"Cr 3d": {"electrons_per_atom": 5.1, "centre_eV": -2.2, "lower_mark_eV": -4.5, "upper_mark_eV": -0.8}, "Au 5d": {"electrons_per_atom": 9.6, "centre_eV": -4.87, "lower_mark_eV": -6.1, "upper_mark_eV": -3.4}, "Sn 5s": {"electrons_per_atom": 1.6, "centre_eV": -7.02, "lower_mark_eV": -10.0, "upper_mark_eV": -2.2}, "Sn 5p": {"electrons_per_atom": 2.5, "centre_eV": -3.31, "lower_mark_eV": -8.1, "upper_mark_eV": -0.7}}, "states_at_the_fermi_level_per_eV_per_atom": 0.39, "mean_states_per_eV_per_atom_in_ranges_from_the_fermi_level": {"−1.5 to 0 eV": 0.48, "−0.3 to 0 eV": 0.35, "0 to 0.3 eV": 0.47, "0 to 1.5 eV": 0.51}, "shares_at_the_fermi_level_percent": {"Sn 5p": 50, "Cr 3d": 28, "Sn 5s": 12, "Au 5d": 3, "the rest": 8}, "states_at_the_fermi_level_per_eV_per_atom_of_its_element": {"Cr 3d": 0.66, "Au 5d": 0.07, "Sn 5s": 0.07, "Sn 5p": 0.29}}, "structure": {"cell": {"a": 6.874, "c": 5.74}, "sites": [["Cr", "2a", 0, 0, 0.25], ["Au", "2d", 0.5, 0.5, 0], ["Sn", "8m", 0.1358, 0.3286, 0]], "relaxed_in": "r²SCAN", "starting_structure": "a calculated one from the Alexandria database"}, "ground_state": {"method": "r²SCAN", "program": "our DFT code", "energy_above_hull_meV_per_atom": 89, "magnetic_order": "antiferromagnetic"}, "notes_on_the_results": {"notes": ["Within 1.5 eV of the Fermi level the density of states, per eV and atom and averaged over about 0.1 eV, is highest (0.67) at the lower end of that range. Within 1.5 eV of the Fermi level it is lowest (0.32) at −0.15 eV."]}, "run_times": {"this_property": ["Our DFT code, r²SCAN single point with density of states (12 atoms, 150 k-points, 1,200-point k-mesh for the density of states, spin-polarised): 56 s on 16 vCPUs (AMD EPYC)."]}}